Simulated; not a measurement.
{"formula": "PbWO4", "space_group": "I4_1/a", "property": "the elastic constants, and the bulk, shear and Young's moduli", "method": {"name": "small strains, starting from the crystal as relaxed in rVV10", "program": "VASP 6.6.1", "run_in": "rVV10", "as_run": ["VASP strained the relaxed crystal, in rVV10."], "in_general": "The cell is strained slightly along each independent direction, its atoms are relaxed, and the elastic constants are read from the stresses, in the ground state's own method and magnetic order. The moduli are Hill's means for a dense polycrystal at 0 K. They say how a perfect crystal gives at first, and nothing of when it yields or breaks. Our DFT code, VASP or ABINIT gives the forces and stresses, and our own scripts fit the constants to them. Outside our DFT code they also relax the atoms, and they correct VASP's stress for its cutoff."}, "notes": ["VASP strained the relaxed crystal, in rVV10."], "structure": {"origin_choice": 2, "cell": {"a": 5.528, "c": 12.151}, "sites": [["Pb", "4a", 0, 0.25, 0.125], ["W", "4b", 0, 0.25, 0.625], ["O", "16f", 0.1431, 0.0173, 0.7076]], "relaxed_in": "rVV10", "starting_structure": "a measured one from the Crystallography Open Database"}, "values": {"bulk_modulus_in_GPa": 75, "shear_modulus_in_GPa": 27, "Young's_modulus_in_GPa": 72}, "notes_on_the_results": {"notes": ["Elastic constants in GPa (atoms relaxed under strains of about 1%, x along a and y in the plane of a and b): C₁₁ = 113, C₁₂ = 70.6, C₁₃ = 54.5, C₃₃ = 96.8, C₄₄ = 26.4, C₆₆ = 41.5, C₁₆ = −12.0.", "A polycrystal, by Hill's mean: bulk modulus 75.1 GPa, shear modulus 26.8 GPa, Young's modulus 71.7 GPa, Poisson's ratio 0.34."]}, "run_times": {"this_calculation": ["The learned potential PET-OMat, finite-difference Hessian to precondition DFT's relaxation, 5 runs (12 atoms): 10 to 11 s each on 4 vCPUs (AMD EPYC), summing to 52 s.", "VASP, rVV10 relaxation in a fixed cell for the elastic constants, 5 runs (12 atoms, 128 k-points): from 1.7 min (1 step) to 8.8 min (4 steps) on 16 vCPUs, summing to 35 min.", "Together these used 9.3 vCPU-hours."]}}